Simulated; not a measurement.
{"formula": "CsNa2TcO4", "space_group": "I-42m", "property": "refractive index and optical absorption", "method": {"name": "r²SCAN by independent particles, moved to HSE06's gap, without excitons, local fields, phonons or spin–orbit coupling", "program": "dft", "known_error": "We have no test on magnets, and in our tests on 54 other crystals with direct gaps over 1.2 eV, it missed the refractive index measured below the gap by 3% on average."}, "notes": ["In a magnet one shift for all transitions is crude, and those within an ion's own shell, which colour many such crystals, are missing.", "The onsets share the error of HSE06's gap. In our one test on a magnet of a 4d or 5d metal HSE06's gap was about 2 eV wider than the measured one, and in 44 magnetic insulators of 3d metals it missed by 0.7 eV on average.", "The remaining notes are on the crystal's structure and ground state.", "r²SCAN can choose the wrong magnetic order, or give one to a crystal that really has none."], "caution": "The crystal's structure or ground state is in some doubt; see the notes after the results.", "structure": {"cell": {"a": 5.99, "c": 7.866}, "sites": [["Cs", "2a", 0, 0, 0], ["Na", "4d", 0, 0.5, 0.25], ["Tc", "2b", 0, 0, 0.5], ["O", "8i", 0.1752, 0.1752, 0.3628]], "relaxed_in": "r²SCAN", "starting_structure": "a calculated one from the Alexandria database"}, "values": {"refractive_index_at_long_wavelengths": 1.8, "electronic_permittivity": 3.26, "refractive_index_at_589_nm": 1.86, "refractive_index_at_589_nm_by_polarisation": {"across c": 1.85, "along c": 1.87}, "birefringence_at_long_wavelengths": 0.014, "birefringence_at_589_nm": 0.025, "abbe_number": 16, "onset_of_direct_absorption_at_1_per_μm_eV": 2.98, "onset_above_band_gap_eV": 0.31, "onset_of_direct_absorption_at_10_per_μm_eV": 3.23, "direct_absorption_at_589_nm_per_μm": 0, "efficiency_of_an_ideal_solar_cell_0.5_μm_thick_by_direct_absorption_percent": 4.2}, "ground_state": {"method": "r²SCAN", "program": "dft", "energy_above_hull_meV_per_atom": 50, "magnetic_order": "antiferromagnetic"}, "notes_on_the_results": {"notes": ["Every transition is moved up by 1.28 eV, which makes the least direct gap 2.94 eV, as in HSE06. The band gap in HSE06 is 2.68 eV, and without phonons nothing is absorbed between the two.", "The transition across r²SCAN's least direct gap is forbidden or nearly so: its Kane energy 2|p|²/m is under 0.01 eV. No transition at that point up to 3.0 eV higher has a mean Kane energy of 1 eV.", "Some polarisation reaches 1 per μm at 2.97 eV, and at 3.12 eV all of them do, a spread of 0.15 eV. By axis, it is first reached at 3.12 eV across c and 2.97 eV along c.", "Up to 10 eV, the mean ε₂, smoothed by 0.1 eV, has 6 peaks, of which the lowest in energy and the most prominent are 1.1 at 3.3 eV, 3.6 at 6.3 eV, 5.0 at 8.3 eV and 4.6 at 8.9 eV.", "Sunlight (AM1.5G) offers 4.2 mA/cm² above the band gap of 2.68 eV, of which a film 500 nm thick on a mirror, with no reflection at its front, absorbs 1.9 by direct transitions. With only the radiative loss of a perfect absorber with that gap, a film's efficiency would be 4.2%.", "The remaining notes are on the crystal's structure and ground state.", "Without a U, the gap in r²SCAN of a compound with moments on an open d shell can be several times too narrow."]}, "run_times": {"this_property": ["HSE06 single point with band energies (16 atoms, 32 k-points, bands at 1 k-point, spin-polarised): 21 s on 16 vCPUs (Intel Xeon).", "r²SCAN single point with independent-particle optics (16 atoms, 150 k-points, 75-point k-mesh for the optics, 133 bands, k·p interpolation between the k-points, spin-polarised): 2.0 min on 4 vCPUs (Intel Xeon).", "r²SCAN single point with independent-particle optics (16 atoms, 150 k-points, 1 k-point for the optics, 35 empty bands, spin-polarised): 91 s on 4 vCPUs (Intel Xeon).", "Together these used 20 vCPU-minutes."]}}